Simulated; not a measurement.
{"formula": "Sr8PdGe2", "space_group": "C2/m", "property": "relaxed structure and formation energy", "method": {"name": "r²SCAN", "program": "dft", "known_error": "On alloys and other crystals with few anions or none in our tests, it missed measured formation enthalpies by 0.05 eV per atom and volumes by 1.5% on average. Its competing phases and elements may have used any of our builds. Put on one zero, their energies agreed within 0.13 meV per atom in nine of ten, but about one magnetic run in fifty ended in another state."}, "notes": ["A learned potential took the relaxation's first steps, and DFT finished it. No distortion of lower symmetry was looked for, except any that an order of spins or orbitals brings, so the crystal may be unstable against one.", "The hull is built from a list of measured and predicted phases of these elements, in the same method. Most of those were relaxed by a learned potential and then loosely by DFT, which in a few left the potential's cell as it was.", "In our tests the cohesive energies of 22 transition metals missed by 0.4 eV per atom on average, and a compound carries its elements' errors in proportion.", "The states at the Fermi level are averaged over about 0.1 eV.", "A label such as Sr1 counts that element's sites, in the structure's order.", "The formation energy is relative to fcc Sr (ferromagnetic in r²SCAN, unlike the real metal; the moments lower that metal by about 8 meV per Sr atom), fcc Pd (ferromagnetic in r²SCAN, unlike the real metal; the moments lower that metal by about 10 meV per Pd atom) and diamond Ge.", "Our list of phases has no other structure of this formula, so none was compared."], "structure": {"cell": {"a": 20.654, "b": 5.348, "c": 7.519, "beta": 102.97}, "sites": [["Sr", "4i", 0.0886, 0, 0.4156], ["Sr", "4i", 0.1642, 0, 0.9565], ["Sr", "4i", 0.2862, 0, 0.6767], ["Sr", "4i", 0.458, 0, 0.1901], ["Pd", "2a", 0, 0, 0], ["Ge", "4i", 0.3042, 0, 0.27]], "relaxed_in": "r²SCAN", "before_relaxation": {"source": "a calculated one from the Alexandria database", "space_group": "C2/m", "cell": {"a": 20.574, "b": 5.405, "c": 7.528, "beta": 103.08}, "sites": [["Sr", "4i", 0.0896, 0, 0.4205], ["Sr", "4i", 0.1629, 0, 0.9592], ["Sr", "4i", 0.2864, 0, 0.6777], ["Sr", "4i", 0.4597, 0, 0.1951], ["Pd", "2a", 0, 0, 0], ["Ge", "4i", 0.3051, 0, 0.2692]]}}, "values": {"formation_energy_eV_per_atom": -0.38, "energy_above_hull_meV_per_atom": 107, "cohesive_energy_eV_per_atom": 2.76, "band_gap_eV": 0.0, "states_at_fermi_level_per_eV_per_atom": 0.44, "unenhanced_sommerfeld_coefficient_mJ_per_K2_per_mol_of_atoms": 1.05, "density_g_per_cm3": 3.91, "volume_Å3_per_atom": 36.79, "magnetic_order": "none", "dimensions_of_bonding": 3, "is_polar": false, "nearest_neighbours_Å": {"Sr–Ge": 3.16, "Sr–Pd": 3.24}, "neighbours": {"Sr1": "1 Pd at 3.25 Å, 8 Sr at 3.89 to 4.13 Å and 2 Ge at 3.91 Å", "Sr2": "3 Ge (1 at 3.29 and 2 at 3.31 Å), 1 Pd at 3.48 Å and 7 Sr at 3.63 to 4.10 Å", "Sr3": "3 Ge (1 at 3.16 and 2 at 3.34 Å) and 8 Sr at 3.63 to 4.11 Å", "Sr4": "2 Pd at 3.24 Å, 1 Ge at 3.36 Å and 5 Sr (1 at 3.66, 2 at 3.67 and 2 at 3.90 Å)", "Pd": "8 Sr (4 at 3.24, 2 at 3.25 and 2 at 3.48 Å) [cube]", "Ge": "9 Sr (7 at 3.16 to 3.36 and 2 at 3.91 Å) [1 more Sr at 4.39 Å]"}, "lowest_mixture_of_other_formulas": [{"formula": "Sr2Ge", "space_group": "Pnma", "share_of_atoms": 0.545, "formation_energy_eV_per_atom": -0.649, "structure_is_from": "the Materials Project"}, {"formula": "Sr4Pd", "space_group": "I4/mmm", "share_of_atoms": 0.455, "formation_energy_eV_per_atom": -0.294, "structure_is_from": "OQMD"}], "energy_above_that_mixture_meV_per_atom": 107}, "notes_on_the_results": {"notes": ["No moments survive from a start with parallel spins."]}, "run_times": {"relaxation_and_ground_state": ["The learned potential PET-MAD, first guess at the structure, which DFT may not use (11 atoms): 27 s on 4 vCPUs (AMD EPYC).", "r²SCAN single point, 2 runs (11 atoms): 34 s (100 k-points, light settings) and 76 s (30 k-points, spin-polarised) on 4 vCPUs (Intel Xeon).", "r²SCAN single point (11 atoms, 100 k-points, spin-polarised, light settings): 41 s on 16 vCPUs (Intel Xeon).", "r²SCAN relaxation, 2 runs (11 atoms): 10 s (240 k-points, 2 steps) and 24 s (135 k-points, 6 steps) on 16 vCPUs (AMD EPYC).", "r²SCAN single point with band energies (11 atoms, 120 k-points, bands at 164 k-points): 39 s on 16 vCPUs (Intel Xeon).", "Together these used 40 vCPU-minutes."]}}